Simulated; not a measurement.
{"series": "Hf through openings in monolayer h-BN", "what_changes": "the opening", "about": "These values are gathered from the members' own records, and the series may have further members that aren't given here. A pair of members is compared in the methods that have both. The methods disagree on it if two put it in opposite orders, each by more than any stated margin, and it's otherwise too close to tell if one is within that margin. Signs are counted likewise. A percentage is null where the mean size is within the margin. Agreement between methods doesn't show that they're right.", "quantities": [{"quantity": "the barrier for one neutral atom to pass through, from where it lands on the upper face (0 where it falls into the opening; a low one can hide a deep trap, as it leaves out the energy to get away), in eV"}, {"quantity": "the atom's binding energy in the deepest minimum that was found at the opening with the sheet's atoms in their places, from the free atom (positive where it binds), in eV", "methods_and_checks": ["Plane-wave PAW DFT in our DFT code, on a neutral, free-standing sheet. r²SCAN+rVV10 (in TaS₂ and NbS₂, rev-vdW-DF2) relaxed the minima and paths, which the learned potential PET-MAD-S 1.6 proposed, and the other functionals are single points at its structures. The barriers are unchecked, as we found no measured one for a metal's passage through a known opening. Against related measurements, mostly on supported sheets or bulk crystals, r²SCAN+rVV10 missed two of our marks. Taking a top under the free atom's energy plus 0.3 eV as passable, it gave 4 of 5 reported outcomes (3 of them inferred with DFT's help), but not the only one that was blocked, Au at bilayer silica. For K on graphene it gave a binding 46% (0.46 eV) stronger, and a height just over 7% lower, than those on graphite, against marks of 25% and 7%. It met our marks on 6 bond lengths in graphene's holes (1.2% off on average; 4 are EXAFS fits of N-doped carbon powders) and on adatoms' sites and magnetism (5 of 6 right, but not Co's site). The search can miss a lower path or minimum. A second one, with other random starts and twice the effort, moved 5 of 58 random cases' barriers by over 0.1 eV: one down by 0.4 eV (53%), and four up by 8 to 14%. Another learned potential led DFT to a barrier over 0.1 eV lower in 2 of 27 (by 4 to 5%), and to such a deeper minimum in 1 of 28 (by 7% of its binding). Cells about twice as large moved 10 barriers by 0.05 eV on average (1.5% of their mean, but 45% of the smallest), and their binding energies by up to 7%, though the cases that depend most on the k-mesh weren't among them. In 4 cases VASP, on the same structures, differed by up to 0.02 eV in the barrier (at most 8%) and up to 0.13 eV in the binding energy (29% of that one)."], "members": [{"member": "a 21.8° tilt boundary of pentagons and heptagons, with B–B bonds", "note": "One end of the highest band was in another electronic state than its minimum, and 0.11 eV from it.", "r²SCAN+rVV10": 1.85, "HSE06+rVV10": 1.77, "rev-vdW-DF2": 1.76, "RPBE": 0.97}, {"member": "a 21.8° tilt boundary of pentagons and heptagons, with N–N bonds", "r²SCAN+rVV10": 4.7, "HSE06+rVV10": 4.27, "rev-vdW-DF2": 4.69, "RPBE": 4.48}, {"member": "no defect", "r²SCAN+rVV10": 0.86, "HSE06+rVV10": 0.78, "rev-vdW-DF2": 0.77, "RPBE": 0.12}, {"member": "a single B vacancy", "r²SCAN+rVV10": 12.72, "HSE06+rVV10": 12.93, "rev-vdW-DF2": 12.5, "RPBE": 11.73}, {"member": "a single B vacancy whose 3 rim atoms are replaced by O", "note": "In its deepest minimum the guest has opened a bond of the sheet, and pushed one O 2.4 Å from its site. That minimum still counts, as each atom keeps at least half of its bonds.", "r²SCAN+rVV10": 2.09, "HSE06+rVV10": 1.82, "rev-vdW-DF2": 1.99, "RPBE": 1.45}, {"member": "a single N vacancy", "note": "In r²SCAN+rVV10 a minimum with an atom of the sheet out of its place lies 1.7 eV deeper.", "r²SCAN+rVV10": 3.82, "HSE06+rVV10": 3.88, "rev-vdW-DF2": 3.81, "RPBE": 3.14}, {"member": "a divacancy", "r²SCAN+rVV10": 9.7, "HSE06+rVV10": 9.77, "rev-vdW-DF2": 9.23, "RPBE": 8.45}, {"member": "a four-atom hole (one B and its three neighbours)", "r²SCAN+rVV10": 3.77, "HSE06+rVV10": 3.53, "rev-vdW-DF2": 3.57, "RPBE": 2.9}, {"member": "a four-atom hole (one N and its three neighbours)", "r²SCAN+rVV10": 14.56, "HSE06+rVV10": 14.49, "rev-vdW-DF2": 13.22, "RPBE": 12.28}, {"member": "a four-atom hole (one N and its three neighbours) whose 6 rim atoms are replaced by O", "r²SCAN+rVV10": 1.43, "HSE06+rVV10": 1.14, "rev-vdW-DF2": 1.37, "RPBE": 0.54}, {"member": "a four-atom hole (one N and its three neighbours) whose 6 rim atoms each carry one H", "note": "In r²SCAN+rVV10 a minimum with an atom of the sheet out of its place lies 5.03 eV deeper.", "r²SCAN+rVV10": 0.97, "HSE06+rVV10": 0.89, "rev-vdW-DF2": 0.9, "RPBE": 0.26}, {"member": "a six-atom hole (one ring)", "r²SCAN+rVV10": 8.46, "HSE06+rVV10": 8.34, "rev-vdW-DF2": 8.16, "RPBE": 7.63}, {"member": "a six-atom hole (one ring) whose 6 rim atoms each carry one H", "note": "In r²SCAN+rVV10 a minimum with an atom of the sheet out of its place lies 0.77 eV deeper.", "r²SCAN+rVV10": 1.22, "HSE06+rVV10": 1.1, "rev-vdW-DF2": 1.14, "RPBE": 0.51}], "agreement": {"margin": 0.1, "all methods": {"on_each_member's_sign": {"agree": 13, "disagree": 0}, "on_each_pair's_order": {"agree": 75, "disagree": 0, "too_close_to_tell": 3}}, "HSE06+rVV10 against r²SCAN+rVV10": {"on_each_member's_sign": {"agree": 13, "disagree": 0}, "on_each_pair's_order": {"agree": 75, "disagree": 0, "too_close_to_tell": 3}, "mean_difference": -0.111, "mean_absolute_difference_as_percent_of_the_mean_size": 3.2, "mean_absolute_difference_in_changes_between_members_as_percent_of_their_mean_size": 3.7}, "rev-vdW-DF2 against r²SCAN+rVV10": {"on_each_member's_sign": {"agree": 13, "disagree": 0}, "on_each_pair's_order": {"agree": 77, "disagree": 0, "too_close_to_tell": 1}, "mean_difference": -0.234, "mean_absolute_difference_as_percent_of_the_mean_size": 4.6, "mean_absolute_difference_in_changes_between_members_as_percent_of_their_mean_size": 5.9}, "RPBE against r²SCAN+rVV10": {"on_each_member's_sign": {"agree": 13, "disagree": 0}, "on_each_pair's_order": {"agree": 76, "disagree": 0, "too_close_to_tell": 2}, "mean_difference": -0.899, "mean_absolute_difference_as_percent_of_the_mean_size": 17.7, "mean_absolute_difference_in_changes_between_members_as_percent_of_their_mean_size": 8.7}}}]}